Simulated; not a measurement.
{"formula": "Ag2Au8Ge", "space_group": "P4/mmm", "property": "electric field gradients and quadrupole couplings", "method": {"name": "r²SCAN", "program": "dft", "known_error": "These runs use's own PAW data, which differ from the ground state's."}, "notes": ["The gradients are for atoms at rest. Vzz is the tensor's principal value of largest size. A coupling is the size of eQVzz/h, for the isotope's tabulated quadrupole moment Q (Stone, IAEA, INDC(NDS)-0833, 2021). A site's number counts its element's sites in the structure's order.", "Spin–orbit coupling is left out, which can move the gradients at and beside Au. In our tests it moved some heavy elements' by next to nothing, and Bi's in Bi₂Se₃ by over half."], "caution": "Some of these results are doubtful; see the notes after them.", "structure": {"cell": {"a": 4.149, "c": 11.49}, "sites": [["Ag", "2g", 0, 0, 0.3228], ["Au", "2e", 0, 0.5, 0.5], ["Au", "2h", 0.5, 0.5, 0.3241], ["Au", "4i", 0, 0.5, 0.1429], ["Ge", "1a", 0, 0, 0]], "relaxed_in": "r²SCAN", "starting_structure": "a calculated one from the Alexandria database"}, "values": {"sites": {"Ag": {"Vzz_1e21_V_per_m2": 0.56, "asymmetry": 0.0}, "Au1": {"Vzz_1e21_V_per_m2": -4.59, "asymmetry": 0.45, "Vzz_axis": "at right angles to c", "isotope": "197Au", "quadrupole_coupling_size_MHz": 60.7, "highest_NQR_line_MHz": 31.4}, "Au2": {"Vzz_1e21_V_per_m2": -3.93, "asymmetry": 0.0, "Vzz_axis": "along c", "isotope": "197Au", "quadrupole_coupling_size_MHz": 51.9, "highest_NQR_line_MHz": 26.0}, "Au3": {"Vzz_1e21_V_per_m2": 3.97, "asymmetry": 0.67, "Vzz_axis": "along c", "isotope": "197Au", "quadrupole_coupling_size_MHz": 52.5, "highest_NQR_line_MHz": 28.2}, "Ge": {"Vzz_1e21_V_per_m2": 1.49, "asymmetry": 0.0, "isotope": "73Ge", "quadrupole_coupling_size_MHz": 7.04, "highest_NQR_line_MHz": 1.17}}}, "ground_state": {"method": "r²SCAN", "program": "dft", "energy_above_hull_meV_per_atom": 47, "magnetic_order": "none"}, "notes_on_the_results": {"notes": ["At Au1, a coarser mesh of k-points changes the gradient by 11%.", "At Au2, a coarser mesh of k-points changes the gradient by 15%.", "At Au3, a coarser mesh of k-points changes the gradient by 9%.", "By Löwdin's projections in the DFT code, Au1's d orbitals hold 9.78 electrons, and dxy + dx²−y² − (dxz + dyz)/2 − dz² is +0.01, with z along the axis of Vzz; Au2's d orbitals hold 9.79 electrons, and dxy + dx²−y² − (dxz + dyz)/2 − dz² is +0.01, with z along the axis of Vzz; Au3's d orbitals hold 9.71 electrons, and dxy + dx²−y² − (dxz + dyz)/2 − dz² is +0.01, with z along the axis of Vzz. These counts move charge from anions to cations, so they compare only between sites with like neighbours, and to about 0.03 electron. A positive imbalance makes Vzz more positive, but uneven p orbitals, which aren't counted, often outweigh it.", "The gradient at Au1, Au2 and Au3 is less sure than the known error says. Those of linear gold(I) were 11 to 38% too small, and those of square-planar gold(III) up to 1.9 mm/s off, most of all where the measured one is near zero.", "At Ag and Ge, a coarser mesh of k-points may change the gradient by up to a quarter, or by 0.04 × 10²¹ V/m² where it is small."]}, "run_times": {"this_property": ["r²SCAN single point with electric field gradients (11 atoms, 968 k-points): 1.7 min on 4 vCPUs (Intel Xeon).", "r²SCAN single point with electric field gradients on a coarser k-mesh as a check (11 atoms, 432 k-points): 18 s on 4 vCPUs (Intel Xeon).", "r²SCAN single point (11 atoms, 432 k-points): 76 s on 4 vCPUs (Intel Xeon).", "Together these used 13 vCPU-minutes."]}}